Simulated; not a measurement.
{"formula": "In5S5Cl", "space_group": "P2_1/m", "property": "large polarons", "method": {"name": "r²SCAN, by Fröhlich's model and Feynman's solution of it, from the band masses, the Born charges and the vibrations at Γ", "program": "dft", "known_error": "In our tests on six simple semiconductors and halides, the electrons' coupling lay within 20% of the value that follows from measurements in five (listed by Devreese, arXiv:cond-mat/0004497) and was half of it in CuCl (whose measured phonon we took from memory), and holes, edges of d or f bands and compounds of Pb, Bi or Po weren't tested."}, "notes": ["Spin–orbit coupling is left out. Where an edge is made of the levels of In, other than s levels, it can change that carrier's mass severalfold, and the other values change with the mass.", "Masses are in electron masses, at the polar phonons' energy from each band edge, and α is the Fröhlich coupling. The model leaves out short-range forces, which can trap a carrier whatever its α.", "Here k is in the reciprocal vectors of the cell that is given.", "The remaining notes are on the crystal's structure and ground state.", "The gap in r²SCAN is typically 20 to 30% too narrow, by our tests."], "caution": "Some of these results are doubtful; see the notes after them.", "structure": {"cell": {"a": 8.979, "b": 3.932, "c": 15.253, "beta": 93.8}, "sites": [["In", "2e", 0.0429, 0.25, 0.1445], ["In", "2e", 0.1365, 0.25, 0.5635], ["In", "2e", 0.3665, 0.25, 0.3428], ["In", "2e", 0.6569, 0.25, 0.9457], ["In", "2e", 0.7622, 0.25, 0.2089], ["S", "2e", 0.0344, 0.25, 0.4005], ["S", "2e", 0.1665, 0.25, 1.0008], ["S", "2e", 0.3175, 0.25, 0.6998], ["S", "2e", 0.5348, 0.25, 0.0991], ["S", "2e", 0.791, 0.25, 0.7977], ["Cl", "2e", 0.673, 0.25, 0.4925]], "relaxed_in": "r²SCAN", "starting_structure": "a measured one from the Crystallography Open Database"}, "values": {"electron_frohlich_coupling": null, "electron_polaron_binding_meV": null, "electron_polaron_mass_m_e": null, "hole_frohlich_coupling": null, "hole_polaron_binding_meV": null, "hole_polaron_mass_m_e": null, "mean_longitudinal_polar_phonon_meV": null}, "ground_state": {"method": "r²SCAN", "program": "dft", "energy_above_hull_meV_per_atom": 7, "magnetic_order": "none"}, "notes_on_the_results": {"notes": ["A polar vibration is so soft that the coupling depends on small errors in the forces. The lowest polar one lies at 24 cm⁻¹, and its kinetic energy is 95% In. Adding (2.5 meV)² to the square of each vibration's energy changes the coupling by more than our limit of 8%.", "ε∞ is 7.10 and ε₀ is 26.9, and 1/ε∞ − 1/ε₀, as a mean over directions, is 0.103. The longitudinal polar modes that screen most lie between 4 and 38 meV. One mean stands for them only roughly. Of all this, only ε∞ counts as a value.", "Electrons, at a point near k = (0.3, 0, −0.3): the conductivity mass is 0.44, and α uses ⟨√m⟩² = 0.45. Summed over the polar modes, α is 2.00, and with a mean phonon of 19 meV the length √(ħ/2mω) is 21.0 Å. The polaron is bound by 39.4 meV, and its mass is 0.66. At 0.18 Å⁻¹ from this edge the band is still within 0.05 eV of it, where even the heaviest fitted mass would put it 0.19 eV away. So the band is flatter along that way than the model takes it to be, or has another valley there, and these carriers' values are rough. None of these numbers for the electrons counts as a value, since they rest on that soft vibration.", "Holes, at a point near k = (0.16, 0, 0.15): the conductivity mass is 0.88, and α uses ⟨√m⟩² = 0.91. Summed over the polar modes, α is 2.83, and with a mean phonon of 19 meV the length √(ħ/2mω) is 14.8 Å. The polaron is bound by 56.5 meV, and its mass is 1.6. None of these numbers for the holes counts as a value, since they rest on that soft vibration."]}, "run_times": {"this_property": ["r²SCAN DFPT Γ-point phonons, permittivity and Born charges with their ground state (22 atoms, 30 k-points, further k-points of its own for the field's response): 2.5 min on 16 vCPUs (Intel Xeon).", "r²SCAN DFPT Γ-point phonons with their ground state (22 atoms, 120 k-points): 5.2 min on 16 vCPUs (Intel Xeon).", "r²SCAN single point with band energies, 2 runs (22 atoms, 20 k-points): 24 s (bands at 197 k-points) and 64 s (bands at 196 k-points) on 16 vCPUs (Intel Xeon).", "r²SCAN single point with band energies (22 atoms, 20 k-points, bands at 1 k-point): 14 s on 4 vCPUs (Intel Xeon).", "Together these used 2.4 vCPU-hours."]}}